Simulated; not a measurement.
{"formula": "Nb6RhAl", "space_group": "Pm-3", "property": "plasma frequency and Fermi velocity", "method": {"name": "r²SCAN", "program": "The DFT code and BoltzTraP2 26.3.1", "known_error": "In our tests on 28 metals, its plasma frequencies missed the measured ones by 13% in the median and were mostly too high, most of all in the magnets Fe and FeSn, at 1.7 and 2.6 times the measured."}, "notes": ["BoltzTraP2 interpolated the bands from 589 irreducible k-points. The sums over the Fermi surface are at 300 K, without spin–orbit coupling. The plasma frequency is Drude's, unscreened. All electrons are taken to have one mean free path λ, which isn't calculated. Correlations that make electrons heavier are left out."], "structure": {"cell": {"a": 5.161}, "sites": [["Nb", "6f", 0.247, 0, 0.5], ["Rh", "1a", 0, 0, 0], ["Al", "1b", 0.5, 0.5, 0.5]], "relaxed_in": "r²SCAN", "starting_structure": "a calculated one from the Alexandria database"}, "values": {"plasma_frequency_eV": 3.06, "rms_fermi_velocity_1e5_m_per_s": 2.65, "resistivity_times_mean_free_path_1e-16_ohm_m2": 15.9}, "ground_state": {"method": "r²SCAN", "program": "dft", "energy_above_hull_meV_per_atom": 12, "magnetic_order": "none"}, "notes_on_the_results": {"notes": ["On their own k-mesh, these sums have 0.88 states per eV and atom at the Fermi level."]}, "run_times": {"this_property": ["r²SCAN single point with band energies, 2 runs (8 atoms, 432 k-points): 11 s (bands at 45 k-points) and 13 s (bands at 90 k-points) on 4 vCPUs (AMD EPYC).", "r²SCAN single point with band energies, 5 runs (8 atoms, 432 k-points): from 8 s (bands at 238 k-points) to 12 s (bands at 320 k-points) on 16 vCPUs (AMD EPYC), summing to 54 s.", "BoltzTraP2, band interpolation and Boltzmann transport, 4 runs (8 atoms): from 3 s (6 bands, 45 irreducible k-points) to 6 s (7 bands, 589 irreducible k-points) on 4 vCPUs (AMD EPYC), summing to 15 s.", "Together these used 17 vCPU-minutes."]}}